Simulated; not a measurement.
{"formula": "Y3Co2B2N3", "space_group": "I4/mmm", "property": "magnetic moments under pressure", "method": {"name": "r²SCAN, from cells of slightly less and more volume with the shape and atoms relaxed, at 0 K", "program": "dft", "known_error": "In our tests of r²SCAN on three strongly magnetic metals, the net moment's fall with pressure was within 12% of the measured one in two of them, but three times too small in YFe₂, and in 29 crystals whose d ln m/d ln V was 1 or more, another meta-GGA found no magnetic order in half, and typically differed by a factor of two in the rest."}, "caution": "The crystal's structure or ground state is in some doubt; see the notes after the results.", "structure": {"cell": {"a": 3.458, "c": 19.902}, "sites": [["Y", "2a", 0, 0, 0], ["Y", "4e", 0, 0, 0.3758], ["Co", "4d", 0, 0.5, 0.25], ["B", "4e", 0, 0, 0.1939], ["N", "2b", 0, 0, 0.5], ["N", "4e", 0, 0, 0.118]], "relaxed_in": "r²SCAN", "starting_structure": "a calculated one from the Alexandria database"}, "values": {"log_moment_slope_with_log_volume": null, "hydrostatic_bulk_modulus_GPa": 199}, "ground_state": {"method": "r²SCAN", "program": "dft", "energy_above_hull_meV_per_atom": 0, "magnetic_order": "ferromagnetic", "kind_of_order_is_decided_in_this_method": false}, "notes_on_the_results": {"notes": ["With 2% less and more volume (steps of 0.02 in ln V), and the shape and atoms relaxed, in the same magnetic order, the pressure changes by +4.14 and −3.80 GPa, which is a bulk modulus of 199 GPa. Each 1% of volume changes a by 0.34% and c by 0.31%.", "The moments are too weak for a slope, at 0.032 μB per atom. From the squeezed cell to the stretched one, the integral of the spin density's size is 0.031, 0.032 and 0.033 μB per atom.", "The remaining notes are on the crystal's structure and ground state.", "The magnetic order is undecided, since the lowest states are too close to rank with confidence. DFT often gives a metal weak moments that the real one lacks, so this one's may not be real."]}, "run_times": {"this_property": ["r²SCAN relaxation in a fixed cell, 5 runs (10 atoms, 800 k-points, spin-polarised): from 13 s (4 steps) to 31 s (5 steps) on 16 vCPUs (AMD EPYC), summing to 1.9 min."]}}